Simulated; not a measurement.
{"material": "monolayer h-BN on NbSe₂", "family": "monolayer boron nitride on conductors", "design": {"channel": "h-BN", "contact": "NbSe2", "face": null}, "system": "monolayer h-BN on NbSe₂", "channel": "h-BN", "contact": "NbSe₂", "contact_structure": "2H", "contact_face": "(0001)", "method": "One unstrained sheet on a slab of the contact, relaxed in r²SCAN+rVV10 by our DFT code, with 0.1 eV of Gaussian smearing, from a structure that the learned potential PET-MAD had chosen and relaxed. The free sheet's HSE06 band edges, with spin–orbit shifts from r²SCAN in VASP, are placed by the electrostatic potential at the sheet's innermost atoms. The values are the cells' weighted mean.", "check_against_measurements": {"summary": "Against published spectra on nine clean conductors (graphite, and faces of Cu, Ni, Pt, Ir, Rh and Ru, such as those of Fernandez et al.), the hole barriers were all too low, by 0.49 eV on average. The change from one contact to another was 0.40 eV off (root mean square), against 0.93 for predicting no change, or 0.39 against 0.52 without Ni. Rh counts at the upper of its two bands, and Ru at an upper band that was read by eye from a figure of Brugger et al. (2008). With the value that they state, the change is 1.14 eV off, against 1.44. A tenth measured contact gave no result. The other properties, the metallic compounds and the layered conductors but graphite weren't compared. These figures are from single relaxations, with no second start close to the contact.", "properties": {"hole barrier": {"bar": "missed, with an error in a change of 1.14 eV if Ru counts at its source's own value, against a bar of 0.40 and 1.44 for predicting no change, though the least resolved change rests on the 0.40 eV that its upper band gives", "least_change_taken_as_resolved": "0.4 eV"}}}, "known_limit": "A grown sheet's large moiré, with its tightly and loosely bound regions, isn't represented. Free h-BN's calculated conduction edge lies at Γ and near the vacuum level, so it is probably a diffuse state outside the sheet, which a contact would move. It was shifted rigidly all the same. The barrier to the sheet's own band at K is about 0.5 eV higher.", "limits": "This is an ideal, clean and static contact to an undoped sheet, unlike a metal that is evaporated straight onto one. The free sheet's edges are moved rigidly, which leaves out the contact's screening of the gap and the mixing of their states. Barriers read from transistors can be far lower. Only pure Fe, Co and Ni have spin, and no charge density wave is looked for, though a contact's free top layer can relax into one. The sheet can shift one thin slab's work function by up to about 0.3 eV.", "definitions": "The electron barrier is the sheet's conduction edge less the Fermi level, and the hole barrier the Fermi level less its valence edge. The spacing is between the two facing planes of atoms. The work of separation parts the two without letting either relax.", "free_sheet": {"structure": "honeycomb", "lattice_A": [2.499, 2.499], "ionisation_energy_eV": 6.576, "electron_affinity_eV": 0.955}, "values": {"electron_barrier_eV": 4.577, "hole_barrier_eV": 1.044, "work_function_of_slab_underside_eV": 5.778, "vacuum_level_change_on_adding_sheet_eV": -0.197, "rigid_work_of_separation_J_per_m2": 0.27, "spacing_between_outer_planes_A": 3.442}, "cells": [{"contact_thickness": "2 layers", "contact_strains": [-0.0, -0.0], "area_A2": 135.25, "weight": 1, "values": {"electron_barrier_eV": 4.577, "hole_barrier_eV": 1.044, "work_function_of_slab_underside_eV": 5.778, "vacuum_level_change_on_adding_sheet_eV": -0.197, "rigid_work_of_separation_J_per_m2": 0.27, "spacing_between_outer_planes_A": 3.442}, "largest_force_eV_per_A": 0.023, "structure_from_learned_potential": {"cell_A": [[12.497, 0.0, 0.0], [-6.249, 10.823, 0.0], [0.0, 0.0, 27.074]], "symbols": ["B", "N", "B", "N", "B", "N", "B", "N", "B", "N", "B", "N", "B", "N", "B", "N", "B", "N", "B", "N", "B", "N", "B", "N", "B", "N", "B", "N", "B", "N", "B", "N", "B", "N", "B", "N", "B", "N", "B", "N", "B", "N", "B", "N", "B", "N", "B", "N", "B", "N", "Se", "Se", "Se", "Se", "Se", "Se", "Se", "Se", "Se", "Se", "Se", "Se", "Se", "Nb", "Nb", "Nb", "Nb", "Nb", "Nb", "Nb", "Nb", "Nb", "Nb", "Nb", "Nb", "Nb", "Se", "Se", "Se", "Se", "Se", "Se", "Se", "Se", "Se", "Se", "Se", "Se", "Se", "Se", "Se", "Se", "Se", "Se", "Se", "Se", "Se", "Se", "Se", "Se", "Se", "Se", "Nb", "Nb", "Nb", "Nb", "Nb", "Nb", "Nb", "Nb", "Nb", "Nb", "Nb", "Nb", "Nb", "Se", "Se", "Se", "Se", "Se", "Se", "Se", "Se", "Se", "Se", "Se", "Se", "Se"], "positions_A": [[7.416, 5.847, 20.016], [7.416, 7.29, 20.019], [6.167, 8.011, 20.029], [6.168, 9.455, 20.029], [4.918, 10.176, 20.023], [4.916, 11.619, 20.026], [3.668, 12.342, 20.027], [3.667, 13.785, 20.068], [2.419, 14.507, 20.038], [2.419, 15.95, 20.041], [9.918, 5.846, 20.03], [9.917, 7.29, 20.022], [8.667, 8.012, 20.01], [8.666, 9.457, 20.037], [7.417, 10.178, 20.022], [7.417, 11.621, 20.029], [6.166, 12.341, 20.02], [6.166, 13.783, 20.037], [4.917, 14.505, 20.047], [4.918, 15.948, 20.053], [12.416, 5.847, 20.022], [12.416, 7.291, 20.019], [11.166, 8.012, 20.02], [11.164, 9.455, 20.047], [9.916, 10.178, 20.047], [9.917, 11.62, 20.074], [8.668, 12.341, 20.032], [8.667, 13.784, 20.022], [7.416, 14.505, 20.012], [7.417, 15.949, 20.022], [14.915, 5.849, 20.025], [14.916, 7.293, 20.05], [13.666, 8.013, 20.021], [13.665, 9.456, 20.022], [12.414, 10.176, 20.026], [12.416, 11.619, 20.038], [11.166, 12.34, 20.04], [11.167, 13.783, 20.029], [9.917, 14.505, 20.016], [9.915, 15.95, 20.035], [17.414, 5.848, 20.036], [17.414, 7.29, 20.069], [16.166, 8.012, 20.049], [16.166, 9.455, 20.042], [14.916, 10.176, 20.014], [14.915, 11.62, 20.019], [13.665, 12.342, 20.014], [13.666, 13.786, 20.026], [12.416, 14.506, 20.017], [12.414, 15.949, 20.026], [-0.006, 0.003, 16.71], [3.358, 0.834, 16.711], [0.958, 3.335, 16.708], [-1.449, 5.836, 16.71], [-3.851, 8.325, 16.705], [6.724, 1.669, 16.706], [4.322, 4.164, 16.707], [1.915, 6.659, 16.709], [-0.48, 9.158, 16.709], [10.089, 2.499, 16.714], [7.681, 4.998, 16.706], [5.283, 7.496, 16.712], [2.875, 9.995, 16.709], [1.438, 1.391, 15.05], [4.803, 2.219, 15.049], [2.403, 4.719, 15.047], [-0.003, 7.217, 15.046], [-2.403, 9.714, 15.052], [8.172, 3.055, 15.049], [5.762, 5.554, 15.048], [3.36, 8.049, 15.054], [0.956, 10.548, 15.047], [-0.968, 3.889, 15.053], [-3.368, 6.382, 15.047], [6.725, 8.882, 15.05], [10.569, 0.556, 15.051], [-0.006, 0.001, 13.382], [3.358, 0.831, 13.382], [0.953, 3.331, 13.383], [-1.448, 5.826, 13.38], [-3.851, 8.326, 13.383], [6.724, 1.667, 13.38], [4.321, 4.161, 13.379], [1.918, 6.661, 13.381], [-0.487, 9.158, 13.379], [10.09, 2.497, 13.382], [7.683, 4.994, 13.38], [5.279, 7.494, 13.382], [2.878, 9.989, 13.382], [-0.481, 1.943, 10.327], [2.884, 2.775, 10.327], [0.481, 5.273, 10.327], [-1.923, 7.77, 10.327], [-4.326, 10.268, 10.327], [6.249, 3.608, 10.327], [3.845, 6.105, 10.327], [1.442, 8.603, 10.327], [5.287, 0.278, 10.327], [9.613, 4.44, 10.327], [7.21, 6.938, 10.327], [4.807, 9.435, 10.327], [8.652, 1.11, 10.327], [1.442, 1.388, 8.672], [4.807, 2.22, 8.672], [2.403, 4.718, 8.672], [0.0, 7.215, 8.672], [-2.403, 9.713, 8.672], [8.171, 3.053, 8.672], [5.768, 5.55, 8.672], [3.365, 8.048, 8.672], [0.961, 10.545, 8.672], [-0.961, 3.885, 8.672], [-3.365, 6.383, 8.672], [6.729, 8.88, 8.672], [10.574, 0.555, 8.672], [-0.481, 1.943, 7.0], [2.884, 2.775, 7.0], [0.481, 5.273, 7.0], [-1.923, 7.77, 7.0], [-4.326, 10.268, 7.0], [6.249, 3.608, 7.0], [3.845, 6.105, 7.0], [1.442, 8.603, 7.0], [5.287, 0.278, 7.0], [9.613, 4.44, 7.0], [7.21, 6.938, 7.0], [4.807, 9.435, 7.0], [8.652, 1.11, 7.0]]}, "structure_after_dft": {"cell_A": [[12.497, 0.0, 0.0], [-6.249, 10.823, 0.0], [0.0, 0.0, 27.074]], "symbols": ["B", "N", "B", "N", "B", "N", "B", "N", "B", "N", "B", "N", "B", "N", "B", "N", "B", "N", "B", "N", "B", "N", "B", "N", "B", "N", "B", "N", "B", "N", "B", "N", "B", "N", "B", "N", "B", "N", "B", "N", "B", "N", "B", "N", "B", "N", "B", "N", "B", "N", "Se", "Se", "Se", "Se", "Se", "Se", "Se", "Se", "Se", "Se", "Se", "Se", "Se", "Nb", "Nb", "Nb", "Nb", "Nb", "Nb", "Nb", "Nb", "Nb", "Nb", "Nb", "Nb", "Nb", "Se", "Se", "Se", "Se", "Se", "Se", "Se", "Se", "Se", "Se", "Se", "Se", "Se", "Se", "Se", "Se", "Se", "Se", "Se", "Se", "Se", "Se", "Se", "Se", "Se", "Se", "Nb", "Nb", "Nb", "Nb", "Nb", "Nb", "Nb", "Nb", "Nb", "Nb", "Nb", "Nb", "Nb", "Se", "Se", "Se", "Se", "Se", "Se", "Se", "Se", "Se", "Se", "Se", "Se", "Se"], "positions_A": [[7.418, 5.848, 20.086], [7.418, 7.291, 20.084], [6.168, 8.012, 20.1], [6.168, 9.455, 20.088], [4.919, 10.177, 20.09], [4.918, 11.62, 20.082], [3.669, 12.342, 20.094], [3.668, 13.785, 20.125], [2.419, 14.507, 20.104], [2.42, 15.95, 20.104], [9.918, 5.848, 20.105], [9.918, 7.291, 20.091], [8.668, 8.013, 20.086], [8.668, 9.456, 20.1], [7.418, 10.177, 20.087], [7.418, 11.621, 20.084], [6.168, 12.342, 20.084], [6.168, 13.785, 20.1], [4.918, 14.506, 20.118], [4.919, 15.949, 20.123], [12.417, 5.848, 20.099], [12.417, 7.291, 20.089], [11.167, 8.013, 20.096], [11.166, 9.456, 20.116], [9.917, 10.178, 20.117], [9.918, 11.621, 20.132], [8.668, 12.342, 20.099], [8.668, 13.785, 20.086], [7.418, 14.506, 20.087], [7.418, 15.949, 20.092], [14.916, 5.849, 20.103], [14.917, 7.292, 20.123], [13.667, 8.013, 20.099], [13.667, 9.456, 20.093], [12.417, 10.177, 20.103], [12.417, 11.62, 20.104], [11.167, 12.342, 20.108], [11.168, 13.784, 20.09], [9.918, 14.506, 20.087], [9.917, 15.95, 20.099], [17.416, 5.848, 20.104], [17.416, 7.291, 20.132], [16.167, 8.013, 20.124], [16.167, 9.456, 20.11], [14.917, 10.177, 20.09], [14.916, 11.621, 20.082], [13.666, 12.342, 20.086], [13.667, 13.785, 20.086], [12.417, 14.506, 20.081], [12.416, 15.95, 20.084], [0.001, -0.001, 16.651], [3.356, 0.805, 16.657], [0.967, 3.337, 16.627], [-1.428, 5.85, 16.7], [-3.849, 8.322, 16.63], [6.768, 1.674, 16.633], [4.319, 4.126, 16.633], [1.899, 6.667, 16.702], [-0.474, 9.14, 16.707], [10.123, 2.496, 16.656], [7.658, 5.022, 16.636], [5.264, 7.514, 16.668], [2.876, 9.992, 16.636], [1.443, 1.397, 14.985], [4.817, 2.139, 14.986], [2.397, 4.817, 14.986], [0.002, 7.229, 14.981], [-2.31, 9.685, 14.987], [8.242, 3.111, 14.986], [5.686, 5.599, 14.985], [3.308, 7.986, 14.988], [0.896, 10.485, 14.986], [-0.997, 3.977, 14.988], [-3.288, 6.348, 14.987], [6.727, 8.862, 14.985], [10.563, 0.536, 14.984], [0.002, -0.002, 13.332], [3.356, 0.805, 13.327], [0.964, 3.337, 13.359], [-1.428, 5.845, 13.284], [-3.847, 8.323, 13.356], [6.768, 1.675, 13.354], [4.319, 4.125, 13.353], [1.903, 6.669, 13.282], [-0.478, 9.142, 13.276], [10.122, 2.498, 13.329], [7.659, 5.023, 13.35], [5.263, 7.514, 13.316], [2.878, 9.99, 13.348], [-0.481, 1.943, 10.291], [2.884, 2.775, 10.291], [0.481, 5.273, 10.291], [-1.923, 7.77, 10.291], [-4.326, 10.268, 10.291], [6.249, 3.608, 10.291], [3.845, 6.105, 10.291], [1.442, 8.603, 10.291], [5.287, 0.278, 10.291], [9.613, 4.44, 10.291], [7.21, 6.938, 10.291], [4.807, 9.435, 10.291], [8.652, 1.11, 10.291], [1.442, 1.388, 8.636], [4.807, 2.22, 8.636], [2.403, 4.718, 8.636], [0.0, 7.215, 8.636], [-2.403, 9.713, 8.636], [8.171, 3.053, 8.636], [5.768, 5.55, 8.636], [3.365, 8.048, 8.636], [0.961, 10.545, 8.636], [-0.961, 3.885, 8.636], [-3.365, 6.383, 8.636], [6.729, 8.88, 8.636], [10.574, 0.555, 8.636], [-0.481, 1.943, 6.965], [2.884, 2.775, 6.965], [0.481, 5.273, 6.965], [-1.923, 7.77, 6.965], [-4.326, 10.268, 6.965], [6.249, 3.608, 6.965], [3.845, 6.105, 6.965], [1.442, 8.603, 6.965], [5.287, 0.278, 6.965], [9.613, 4.44, 6.965], [7.21, 6.938, 6.965], [4.807, 9.435, 6.965], [8.652, 1.11, 6.965]]}}], "notes_on_the_results": {"notes": ["the contact's top layer has distorted, by up to 0.10 Å, as in a charge density wave that fits this cell or by the sheet's pull, while the slab's bottom was held flat, so the barriers and the step in the vacuum level include any change that this makes in the contact"]}, "run_times": ["starting structure from the learned potential PET-MAD (128 atoms): 44 s on 16 vCPUs (AMD EPYC).", "r²SCAN+rVV10 relaxation in our DFT code (128 atoms): 1,095 s on 60 vCPUs (AMD EPYC).", "r²SCAN+rVV10 single point in our DFT code (128 atoms): 145 s on 60 vCPUs (AMD EPYC).", "r²SCAN+rVV10 single points on the whole and its two parts in our DFT code (128 atoms): 190 s on 60 vCPUs (AMD EPYC)."]}